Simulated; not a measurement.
{"material": "amorphous Ni₈₁Zr₁₉", "nominal_atomic_percent": {"Ni": 81.0, "Zr": 19.0}, "how_its_cells_were_made": "The learned potential PET-MAD-S 1.6 cooled 6 melts of about 100 atoms (starting temperature 1700 to 1900 K) at 13 to 15 K/ps, with its pressure corrected to DFT's, to 45% of their starting temperature, and then to 300 K in a few ps. VASP, in r²SCAN at one k-point, with collinear spin from a ferromagnetic start, then relaxed each glass's atoms and volume at 0 K. So fast a quench leaves more disorder than a real glass has, and the composition may really crystallise or unmix.", "cell": "Number 6 of 6. One cell's values scatter about the glass's.", "atoms_in_the_cell": {"Ni": 81, "Zr": 19}, "structure": {"method": "A learned potential's quench, relaxed in r²SCAN by VASP.", "cubic_cell_side_angstrom": 10.796, "positions_angstrom": {"Ni": [[7.89, 1.47, 9.69], [0.32, 7.89, 6.59], [2.31, 7.98, 2.66], [7.47, 10.61, 5.85], [6.52, 3.95, 9.98], [8.81, 3.06, 0.39], [5.74, 1.11, 10.32], [7.11, 7.67, 0.99], [3.85, 0.35, 0.79], [0.21, 10.48, 6.88], [5.31, 5.8, 4.0], [2.0, 6.33, 7.46], [9.31, 4.55, 2.37], [6.02, 8.11, 8.03], [2.84, 7.64, 9.5], [4.98, 3.63, 3.16], [8.86, 0.5, 7.68], [2.68, 10.06, 6.64], [5.23, 2.96, 8.32], [3.55, 1.69, 9.52], [4.03, 1.25, 7.08], [3.84, 3.98, 9.99], [1.72, 0.9, 8.24], [10.78, 8.57, 2.61], [6.84, 5.13, 7.73], [0.41, 5.38, 6.0], [1.92, 1.61, 0.41], [1.61, 10.3, 1.71], [2.22, 4.06, 0.99], [9.12, 2.22, 2.92], [5.75, 1.33, 5.4], [10.31, 0.2, 2.38], [3.32, 8.88, 0.7], [5.25, 9.86, 6.51], [6.63, 7.75, 3.45], [6.38, 0.86, 7.81], [4.32, 2.64, 0.99], [4.66, 7.57, 2.14], [3.45, 5.46, 5.82], [0.68, 6.29, 2.24], [8.93, 4.57, 6.63], [9.2, 6.98, 1.84], [8.05, 2.22, 5.72], [7.97, 5.32, 0.56], [8.22, 0.61, 1.17], [9.84, 3.77, 4.63], [1.67, 7.09, 4.86], [7.3, 5.69, 2.72], [9.56, 0.52, 4.95], [8.7, 4.94, 9.14], [5.85, 9.97, 4.11], [2.91, 6.42, 0.77], [1.9, 1.35, 5.83], [3.73, 2.68, 5.02], [7.33, 1.02, 3.65], [3.65, 9.93, 2.84], [1.27, 3.03, 9.56], [7.69, 2.94, 7.9], [3.73, 0.2, 4.86], [9.32, 9.09, 5.88], [0.07, 2.51, 1.36], [2.05, 10.35, 10.16], [0.15, 4.68, 8.18], [9.04, 7.29, 10.18], [0.24, 6.96, 8.87], [9.17, 9.25, 0.79], [1.49, 9.04, 8.3], [1.56, 3.63, 5.08], [0.72, 4.03, 2.95], [7.03, 8.32, 5.73], [6.86, 6.52, 9.66], [3.6, 7.98, 7.15], [9.91, 9.14, 8.62], [7.46, 5.9, 5.19], [5.14, 7.93, 10.41], [9.76, 2.8, 9.05], [5.52, 6.6, 6.27], [0.38, 1.84, 3.99], [7.5, 3.76, 4.02], [5.01, 1.19, 3.03], [2.0, 5.39, 9.62]], "Zr": [[2.55, 1.87, 2.85], [5.98, 9.97, 1.48], [5.74, 3.87, 5.91], [9.77, 6.54, 4.35], [4.08, 8.12, 4.7], [8.64, 7.05, 7.48], [2.89, 5.26, 3.29], [5.29, 5.43, 1.01], [1.09, 9.86, 4.49], [6.77, 2.7, 1.63], [10.54, 2.35, 6.76], [4.27, 10.0, 8.94], [8.46, 9.47, 3.41], [10.39, 0.56, 10.19], [10.63, 4.97, 0.14], [0.73, 8.18, 0.21], [7.53, 9.61, 9.46], [4.54, 5.91, 8.57], [2.67, 3.51, 7.49]]}}, "density": {"method": "The volume that VASP's r²SCAN gave after the learned potential's quench.", "known_error": "Against 31 measured amorphous metals it was 3% high on average, and its root-mean-square error in a change was 9%.", "g_per_cm3": 8.56}}